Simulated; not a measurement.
{"formula": "NH6AsO4", "space_group": "I-42d", "property": "cell", "units": {"volume": "Å³ per atom", "a": "Å", "c": "Å"}, "notes": ["A calculated cell leaves out zero-point and thermal expansion, unless its method names them.", "The starting structure is a calculated one from the Materials Project, with 24 atoms in the primitive cell.", "In the real crystal, the H of each of the shortest hydrogen bonds lies in one of two places at random. Here it lies midway between them.", "A method without structure_from relaxed the crystal itself. Its time sums all of its runs on this crystal, with any search of magnetic orders. A method with structure_from starts from that ground state, whose runs its time leaves out, and so does one with relaxed_again_from, which then relaxes the crystal by its own method. Runs on elements and free atoms, which many crystals share, are mostly left out too. Machines differ, so like runs' times can differ severalfold. K-points are counted before symmetry."], "calculated": {"the local density approximation": [{"method": "LDA", "program": "our DFT code", "values": {"volume": 8.91, "a": 7.453, "c": 7.698}, "vCPU_hours": 0.081, "longest_run": "Our DFT code, LDA relaxation (24 atoms, 45 k-points, 11 steps): 24 s on 4 vCPUs (AMD EPYC)"}], "GGAs": [{"method": "AM05", "program": "VASP 6.6.1", "values": {"volume": 9.93, "a": 7.421, "c": 8.653}}, {"method": "BLYP", "program": "our DFT code", "values": {"volume": 10.45, "a": 7.577, "c": 8.739}, "vCPU_hours": 0.13, "longest_run": "Our DFT code, BLYP relaxation (24 atoms, 45 k-points, 17 steps): 46 s on 4 vCPUs (AMD EPYC)"}, {"method": "PBE", "program": "our DFT code", "values": {"volume": 10.02, "a": 7.555, "c": 8.425}, "vCPU_hours": 0.13, "longest_run": "Our DFT code, PBE relaxation (24 atoms, 45 k-points, 13 steps): 37 s on 4 vCPUs (AMD EPYC)"}, {"method": "PBEsol", "program": "our DFT code", "values": {"volume": 9.53, "a": 7.488, "c": 8.155}, "vCPU_hours": 0.093, "longest_run": "Our DFT code, PBEsol relaxation (24 atoms, 45 k-points, 13 steps): 29 s on 4 vCPUs (AMD EPYC)"}, {"method": "revPBE", "program": "our DFT code", "values": {"volume": 10.61, "a": 7.556, "c": 8.918}, "vCPU_hours": 0.15, "longest_run": "Our DFT code, revPBE relaxation (24 atoms, 45 k-points, 19 steps): 51 s on 4 vCPUs (AMD EPYC)"}, {"method": "RPBE", "program": "our DFT code", "values": {"volume": 10.67, "a": 7.591, "c": 8.89}, "vCPU_hours": 0.17, "longest_run": "Our DFT code, RPBE relaxation (24 atoms, 45 k-points, 19 steps): 82 s on 4 vCPUs (AMD EPYC)"}], "GGAs with dispersion forces": [{"method": "BEEF-vdW", "program": "VASP 6.6.1", "values": {"volume": 9.96, "a": 7.666, "c": 8.135}}, {"method": "optB86b-vdW", "program": "VASP 6.6.1", "values": {"volume": 9.36, "a": 7.617, "c": 7.746}}, {"method": "optB88-vdW", "program": "VASP 6.6.1", "values": {"volume": 9.39, "a": 7.637, "c": 7.726}}, {"method": "PBE+D3", "program": "our DFT code", "values": {"volume": 9.45, "a": 7.58, "c": 7.892}, "vCPU_hours": 0.11, "longest_run": "Our DFT code, PBE+D3 relaxation (24 atoms, 45 k-points, 9 steps): 26 s on 4 vCPUs (AMD EPYC)"}, {"method": "rev-vdW-DF2", "program": "VASP 6.6.1", "values": {"volume": 9.45, "a": 7.618, "c": 7.817}}, {"method": "revPBE+D3", "program": "our DFT code", "values": {"volume": 9.39, "a": 7.62, "c": 7.761}, "vCPU_hours": 0.093, "longest_run": "Our DFT code, revPBE+D3 relaxation (24 atoms, 45 k-points, 10 steps): 31 s on 4 vCPUs (AMD EPYC)"}, {"method": "rVV10", "program": "VASP 6.6.1", "values": {"volume": 9.42, "a": 7.653, "c": 7.723}}, {"method": "vdW-DF-cx", "program": "VASP 6.6.1", "values": {"volume": 9.45, "a": 7.593, "c": 7.867}}, {"method": "vdW-DF2", "program": "VASP 6.6.1", "values": {"volume": 9.94, "a": 7.774, "c": 7.895}}, {"method": "vdW-DF3-opt2", "program": "VASP 6.6.1", "values": {"volume": 9.35, "a": 7.608, "c": 7.752}}], "meta-GGAs": [{"method": "LAK", "program": "VASP 6.6.1", "values": {"volume": 9.22, "a": 7.623, "c": 7.614}}, {"method": "MS2", "program": "VASP 6.6.1", "values": {"volume": 9.45, "a": 7.597, "c": 7.859}}, {"method": "revTPSS", "program": "VASP 6.6.1", "values": {"volume": 9.91, "a": 7.602, "c": 8.233}}, {"method": "r²SCAN", "program": "our DFT code", "values": {"volume": 9.34, "a": 7.583, "c": 7.797}, "vCPU_hours": 0.14, "longest_run": "Our DFT code, r²SCAN relaxation (24 atoms, 45 k-points, 8 steps): 37 s on 4 vCPUs (AMD EPYC)"}, {"method": "r²SCAN", "program": "VASP 6.6.1", "values": {"volume": 9.34, "a": 7.581, "c": 7.803}}, {"method": "r²SCAN+D3", "program": "our DFT code", "values": {"volume": 9.14, "a": 7.571, "c": 7.652}, "vCPU_hours": 0.13, "longest_run": "Our DFT code, r²SCAN+D3 relaxation (24 atoms, 45 k-points, 9 steps): 48 s on 4 vCPUs (AMD EPYC)"}, {"method": "r²SCAN+D4", "program": "our DFT code", "values": {"volume": 9.16, "a": 7.571, "c": 7.673}, "vCPU_hours": 0.14, "longest_run": "Our DFT code, r²SCAN+D4 relaxation (24 atoms, 45 k-points, 10 steps): 61 s on 4 vCPUs (AMD EPYC)"}, {"method": "r²SCAN+rVV10", "program": "our DFT code", "values": {"volume": 9.1, "a": 7.577, "c": 7.606}, "vCPU_hours": 0.35, "longest_run": "Our DFT code, r²SCAN+rVV10 relaxation (24 atoms, 45 k-points, 10 steps): 50 s on 16 vCPUs (AMD EPYC)"}, {"method": "SCAN", "program": "VASP 6.6.1", "values": {"volume": 9.24, "a": 7.571, "c": 7.735}}], "hybrid functionals": [{"method": "B3LYP", "program": "our DFT code", "values": {"volume": 10.01, "a": 7.53, "c": 8.476}, "vCPU_hours": 0.99, "longest_run": "Our DFT code, B3LYP relaxation (24 atoms, 16 k-points, 14 steps): 2.1 min on 16 vCPUs (AMD EPYC)"}, {"method": "HSE06", "program": "our DFT code", "values": {"volume": 9.7, "a": 7.496, "c": 8.291}, "vCPU_hours": 0.8, "longest_run": "Our DFT code, HSE06 relaxation (24 atoms, 16 k-points, 12 steps): 1.8 min on 16 vCPUs (AMD EPYC)"}, {"method": "HSE06+D3", "program": "our DFT code", "values": {"volume": 9.23, "a": 7.508, "c": 7.863}, "vCPU_hours": 0.95, "longest_run": "Our DFT code, HSE06+D3 relaxation (24 atoms, 16 k-points, 9 steps): 1.9 min on 16 vCPUs (AMD EPYC)"}, {"method": "HSEsol", "program": "our DFT code", "values": {"volume": 9.35, "a": 7.45, "c": 8.087}, "vCPU_hours": 0.7, "longest_run": "Our DFT code, HSEsol relaxation (24 atoms, 16 k-points, 8 steps): 1.8 min on 16 vCPUs (Intel Xeon)"}, {"method": "PBE0", "program": "our DFT code", "values": {"volume": 9.7, "a": 7.495, "c": 8.285}, "vCPU_hours": 0.99, "longest_run": "Our DFT code, PBE0 relaxation (24 atoms, 16 k-points, 12 steps): 2.3 min on 16 vCPUs (AMD EPYC)"}, {"method": "r²SCAN0", "program": "our DFT code", "values": {"volume": 9.25, "a": 7.533, "c": 7.821}, "vCPU_hours": 0.79, "longest_run": "Our DFT code, r²SCAN0 relaxation (24 atoms, 16 k-points, 6 steps): 2.1 min on 16 vCPUs (AMD EPYC)"}, {"method": "r²SCANh", "program": "our DFT code", "values": {"volume": 9.3, "a": 7.564, "c": 7.804}, "vCPU_hours": 0.38, "longest_run": "Our DFT code, r²SCAN relaxation (24 atoms, 45 k-points, 8 steps): 37 s on 4 vCPUs (AMD EPYC)"}]}, "without_a_value": [{"methods": ["OFR2 in VASP"], "why": "Our set-up doesn't run it."}]}